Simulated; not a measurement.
{"property": "capture of carriers at a defect's level", "host": "Hf₀.₅Zr₀.₅O₂ in hafnia's polar orthorhombic form, with Hf and Zr in alternate (001) planes", "formula": "HfZrO4", "space_group": "Pc", "defect": "C on a site of O next to Y on a site of Hf", "symbol": "C_O–Y_Hf", "level": "(+2/+1)", "lies_on": "site 4 of O's 4 kinds (2 Hf and 2 Zr at a mean 2.19 Å in the crystal)", "method": "Every value is calculated by DFT, and not measured, in our plane-wave PAW DFT code. Each is under its method's name: the screened hybrid HSE06; DD-r²SCAN, which is r²SCAN with a share of 1/ε∞ = 0.205 of unscreened exact exchange; the middle-range hybrid HISS; or plain r²SCAN, whose gap is too narrow. The cell has 144 sites, on r²SCAN's lattice, with one mean-value k-point and smooth cutoffs centred on 510 eV (HSE06 and HISS) and 540 eV (DD-r²SCAN and r²SCAN). Each charge's start came from a search of many sites, shapes and spins in r²SCAN and HSE06, on an earlier build. HSE06 relaxed those starts. To find two states that a downhill path joins, one charge's structure is then given the other charge and relaxed. Each method relaxed both states at those spins, and followed each along the line through the minima, with closed shells kept unpolarised. Lower electronic states were searched for at both minima's structures, and not at the other points. The points take a looser SCF tolerance than the default, which moved a test's energy by under 0.2 meV. Where the carrier leaves its orbital on the defect, the difference of the two curves is extended as a straight line. Levels have Kumagai and Oba's correction (Phys. Rev. B 89, 195205), and count from that method's own band edges. The ions beyond the cell are added, as a second vibration that a point charge displaces, to the relaxation energies, Huang–Rhys factors, light, barriers and cross-sections. Cross-sections follow Alkauskas, Yan and Van de Walle (Phys. Rev. B 90, 075202), on each method's anharmonic curves. All take HSE06's electron–phonon coupling with the bands within 26 meV of the edge, uncorrected for the cell's charge, and a point charge's Sommerfeld factor at HSE06's harmonic mean mass. That analysis is by our own code. There is no spin–orbit coupling, dispersion term, vibrational entropy or narrowing of the gap by vibrations.", "lab_check": {"result": "This kind missed most of the marks that were set before it was compared with measurements. Only its levels passed. The figures are HSE06's, mostly for Si, Ge and GaN, and no gate oxide or silicon nitride was checked.", "levels": "Passed in HSE06 and DD-r²SCAN, and missed in the other two. 55 of 57 were found, and missed by 0.13 eV on average (10% of the gap), and by up to 0.67. DD-r²SCAN's missed by 0.13, HISS's by 0.18 and r²SCAN's by 0.28. Differences within a host missed by 0.14 eV, which is 90% of their mean size, though those over 0.2 eV had the right sign in 93% of pairs. The only three in oxides (Ga₂O₃ and ZnO) were all about 0.4 eV too shallow (34 to 71% of their depth). HSE06's gaps of GaN and AlN are 8% too narrow, and the other hybrids' 5 to 16% too wide. Oxides' gaps may be further off.", "relaxation_energies": "Missed. 20 were too large by 0.17 eV on average (53% of the measured mean), as an offset and not a factor, and the other hybrids' were larger still. In GaN about 0.07 eV of that comes from how the measured ones are defined. Changes within a host were good to 28%, and those over 0.1 eV had the right sign in 96% of pairs. Ten phonon energies were 37% too low, largely as they leave out the ions beyond the cell.", "light": "Missed. All 16 energies were too low, by 0.45 eV on average (17%; DD-r²SCAN's missed by 12% and HISS's by 11%) and by up to 1.3 in ZnO, though changes over 0.2 eV within a host all had the right sign. Ten widths in GaN were within 11% on average, but their order was unreliable.", "cross_sections": "Missed badly. 30 of 44 got a value. The 16 that release under three times their relaxation energy were off by a median factor of 10, and by up to 10⁵. The other 14 were off by a median factor of about 6,000, and by up to 10¹⁰ or more, nearly all too low, as were all 7 at attractive centres.", "barriers": "Missed. The cross-sections' own had a value for only 11, which missed by 0.02 eV on average, or as much as their size. Of the 16 classical barriers on the curves, 8 were under 0.1 eV, and the rest were 0.12 to 2.3 eV. So a high barrier or a small cross-section here doesn't show that the real capture is slow."}, "known_error": "A random sample, of 69 levels of 25 defects, was repeated in HSE06 in a cell about twice as large, at one k-point. In gaps over 2 eV the levels moved by 0.3% of the gap on average, the relaxation energies by 1.5% of their mean and the barriers by 5% of theirs. In narrower gaps those were 1.3%, 7% and 27%, the last mostly in a few cases. Cross-sections typically moved under twofold, but at worst by over 10⁵ (in Ge). By the later, fuller set of those repeats, about one in nine distances between the minima, and one in seven Huang–Rhys factors, moved by 10% or more. Searching 26 crossings in all coordinates changed their barriers by about 20% of their mean, and lowered 5 by over 0.1 eV. In a small cell, VASP's HSE06 repeated 172 sums of the two relaxation energies to 0.3% of their mean in the wider gaps, and to 0.5% in the narrower. In one more it ended in another electronic state, and was 55% higher. A barrier that rests on an extended curve is rough. Searching 61 defects again, with three times the random moves, found a lower state at 7 of their 183 stable charges (4%).", "definitions": "Q is the mass-weighted distance along the straight line from the higher charge's minimum (x = 0) to the lower's (x = 1). A charge's relaxation energy is its energy at the other's structure above its own minimum. Its phonon energy is from the cell's curvature along Q about that minimum, and its Huang–Rhys factor counts the phonons in its relaxation. A barrier on the curves is the least classical energy at which the two states meet, with the carrier at its band's edge. Tunnelling or a crossing off the line can make a real activation energy far lower, and a repulsive centre's field adds to it. Marcus's is (released − λ)²/4λ, for the mean relaxation energy λ, where the two are within twofold. A capture is inverted if it releases more than the final charge's relaxation energy. Light's energies are vertical ones, between the level and that band's edge. They're given where they lie in the gap and both charges keep the carrier on the defect, and don't show that it glows. A width is at half height, for a Gaussian. It takes one vibration along the line for all those in the cell, and so is narrower than they would give wherever soft and stiff ones both take part. A cross-section is for direct capture by many phonons alone, into one final structure, and is the coefficient over √(3kT/m), with the density-of-states mass. It leaves out capture through excited or hydrogen-like states, other vibrations, Auger capture and light, so a real one can be far larger. The carrier is taken to be in its band, though many oxides trap holes by themselves. A host's atom between the sites, with an empty site beside it, has sometimes just swung aside by about 1 Å, with its bonds whole. A small v is a vacancy.", "notes_with_values_in_HSE06_unless_they_name_another_method": ["In this host HSE06 traps a hole with no defect, about 0.35 eV from its band's edge. So a defect binds one only by as much as its level is deeper than that.", "Some of these results are doubtful; see the notes after them."], "band_gap_eV": {"HSE06": 5.62, "DD-r²SCAN": 6.33, "HISS": 6.49, "r²SCAN": 4.47}, "level_above_valence_band_eV": {"HSE06": 3.09, "DD-r²SCAN": 3.51, "HISS": 3.73, "r²SCAN": 2.31}, "distance_between_the_minima_u½Å": {"HSE06": 2.28, "DD-r²SCAN": 2.3, "HISS": 2.3, "r²SCAN": 2.26}, "longest_move_of_an_atom_Å": {"HSE06": 0.14, "DD-r²SCAN": 0.14, "HISS": 0.14, "r²SCAN": 0.15}, "part_of_each_relaxation_energy_from_ions_beyond_the_cell_eV": 0.29, "states": [{"charge": 2, "net_spin_μB": 1, "structure_in_HSE06": "One C lies between the sites, with 2 O at 1.38 Å, 1 Hf at 2.27 Å and 2 Zr at 2.33 to 2.74 Å. One Y lies on a 7-fold site of Hf, with 7 O at 2.10 to 2.96 Å. A 4-fold site of O is empty, 1.56 Å from the C and 2.33 Å from the Y. Those two atoms are 3.72 Å apart. Of the host's other atoms, these have drawn together: Zr–O from 3.23 to 2.43 Å.", "relaxation_energy_eV": {"HSE06": 1.13, "DD-r²SCAN": 1.17, "HISS": 1.22, "r²SCAN": 1.07}, "phonon_energy_meV": {"HSE06": 38, "DD-r²SCAN": 38, "HISS": 39, "r²SCAN": 37}, "Huang_Rhys_factor": {"HSE06": 26.0, "DD-r²SCAN": 27.0, "HISS": 27.0, "r²SCAN": 25.0}}, {"charge": 1, "net_spin_μB": 0, "structure_in_HSE06": "One C lies between the sites, with 2 O at 1.46 to 1.48 Å, 1 Hf at 2.19 Å and 2 Zr at 2.20 to 2.79 Å. One Y lies on a 7-fold site of Hf, with 7 O at 2.11 to 2.98 Å. A 4-fold site of O is empty, 1.43 Å from the C and 2.30 Å from the Y. Those two atoms are 3.56 Å apart. Of the host's other atoms, these have drawn together: Zr–O from 3.23 to 2.47 Å.", "relaxation_energy_eV": {"HSE06": 1.08, "DD-r²SCAN": 1.11, "HISS": 1.17, "r²SCAN": 1.01}, "phonon_energy_meV": {"HSE06": 36, "DD-r²SCAN": 36, "HISS": 38, "r²SCAN": 35}, "Huang_Rhys_factor": {"HSE06": 26.0, "DD-r²SCAN": 26.0, "HISS": 27.0, "r²SCAN": 24.0}}], "electron_capture": {"reaction": "C_O–Y_Hf(+2) + e⁻ → C_O–Y_Hf(+1)", "centre": "attractive", "energy_released_eV": {"HSE06": 2.53, "DD-r²SCAN": 2.82, "HISS": 2.76, "r²SCAN": 2.16}, "Marcus's_barrier_eV": {"HSE06": 0.46, "DD-r²SCAN": 0.62, "HISS": 0.51, "r²SCAN": 0.3}, "emitted_light_eV": {"HSE06": 1.45, "DD-r²SCAN": 1.71, "HISS": 1.59, "r²SCAN": 1.15}, "its_width_at_0_K_eV": {"HSE06": 0.53, "DD-r²SCAN": 0.53, "HISS": 0.55, "r²SCAN": 0.51}, "absorbed_light_that_frees_the_carrier_eV": {"HSE06": 3.66, "DD-r²SCAN": 3.99, "HISS": 3.99, "r²SCAN": 3.23}, "doubts_on_the_cross_section": "An attractive centre often captures much faster through its hydrogen-like states.", "direct_multiphonon_cross_section_at_300_K_cm²": {"HSE06": 9.4e-19, "DD-r²SCAN": 2.1e-20, "HISS": 2.8e-19, "r²SCAN": 3.6e-17}, "its_range_among_the_hybrids_in_decades": 1.7, "in_HSE06": {"coupling_eV_per_u½Å": 0.024, "coupling_taken_at": "C_O–Y_Hf(+1)", "Sommerfeld_factor_at_300_K": 18.0, "coefficient_at_300_K_cm³_per_s": 8.2e-12, "cross_section_cm²": {"150 K": 3.2e-19, "450 K": 4.1e-18}, "its_activation_energy_near_300_K_eV": 0.08}}, "hole_capture": {"reaction": "C_O–Y_Hf(+1) + h⁺ → C_O–Y_Hf(+2)", "centre": "repulsive", "energy_released_eV": {"HSE06": 3.09, "DD-r²SCAN": 3.51, "HISS": 3.73, "r²SCAN": 2.31}, "Marcus's_barrier_eV": {"HSE06": 0.9, "DD-r²SCAN": 1.23, "HISS": 1.34, "r²SCAN": 0.38}, "emitted_light_eV": {"HSE06": 1.96, "DD-r²SCAN": 2.34, "HISS": 2.51, "r²SCAN": 1.24}, "its_width_at_0_K_eV": {"HSE06": 0.55, "DD-r²SCAN": 0.56, "HISS": 0.57, "r²SCAN": 0.53}, "absorbed_light_that_frees_the_carrier_eV": {"HSE06": 4.17, "DD-r²SCAN": 4.62, "HISS": 4.91, "r²SCAN": 3.32}, "direct_multiphonon_cross_section_at_300_K_cm²": {"HSE06": 4.1e-24, "DD-r²SCAN": "under 1e-24", "HISS": "under 1e-24", "r²SCAN": 9.2e-20}, "in_HSE06": {"coupling_eV_per_u½Å": 0.036, "coupling_taken_at": "C_O–Y_Hf(+2)", "Sommerfeld_factor_at_300_K": 0.016, "coefficient_at_300_K_cm³_per_s": 3e-17, "cross_section_cm²": {"150 K": "under 1e-24", "450 K": 1.5e-22}, "its_activation_energy_near_300_K_eV": 0.21}}, "agreement_between_methods": {"the_level_lies": {"in the gap's upper half": "HSE06, DD-r²SCAN, HISS and r²SCAN"}, "the_lower_barrier_on_the_curves_is": {"the electron's": "HSE06, DD-r²SCAN and HISS", "neither, within 0.05 eV or both too high": "r²SCAN"}, "the_electron's_capture_is": {"inverted": "HSE06, DD-r²SCAN, HISS and r²SCAN"}, "the_hole's_capture_is": {"inverted": "HSE06, DD-r²SCAN, HISS and r²SCAN"}, "range_of_λ_among_the_hybrids_as_percent_of_its_mean": 8}, "atoms_in_HSE06": {"orbital_that_takes_the_carrier": "By Löwdin's projections at x = 0.5 and one k-point, which can make like atoms differ, it has 45% on C1 (mostly p), 15% on Zr1 (mostly d), 11% on Hf1 (mostly d), 7% on O2 (mostly p) and 6% on O1 (mostly p), and 2% on the half of the atoms that is furthest from the defect.", "bonds_and_near_distances_that_change_most_Å_from_+2_to_+1": ["Zr1–O11 3.143 → 3.007", "Zr1–C1 2.327 → 2.200", "Zr2–O2 2.487 → 2.375", "O2–C1 1.381 → 1.482", "O12–Zr1 2.125 → 2.203", "Hf2–O1 2.262 → 2.184"], "columns": "atom | place at x = 0, in Å from the defect's middle | move to x = 1, in Å | moments at x = 0 and 1, in μB | Bader charges likewise", "nearest_atoms": ["C1 | 0.61 1.50 0.64 | -0.03 -0.14 -0.01 | 0.43 0.00 | 0.54 0.01", "Y1 | -0.96 -1.49 -0.93 | 0.01 0.03 0.01 | 0.00 0.00 | 2.27 2.27", "O1 | -0.26 2.56 0.76 | 0.00 -0.02 -0.10 | 0.10 0.00 | -1.31 -1.27", "O2 | 1.89 1.95 0.88 | 0.04 -0.06 0.03 | 0.10 0.00 | -1.29 -1.26", "O3 | -1.86 -3.17 -1.80 | 0.01 0.01 0.00 | 0.00 0.00 | -1.37 -1.37", "O4 | -2.26 -0.28 0.41 | 0.02 0.03 0.01 | 0.00 0.00 | -1.39 -1.40", "O5 | 0.89 -2.46 -1.77 | 0.00 0.00 0.01 | 0.00 0.00 | -1.37 -1.37", "O6 | -0.21 -2.29 1.04 | -0.01 0.00 0.00 | 0.00 0.00 | -1.39 -1.39", "Hf1 | 1.82 0.97 -1.20 | -0.04 0.04 0.03 | 0.11 0.00 | 2.67 2.63", "O7 | 0.24 0.02 -2.17 | -0.01 0.00 -0.02 | 0.01 0.00 | -1.41 -1.41", "Zr1 | -1.35 0.95 1.77 | 0.10 0.04 0.01 | 0.11 0.00 | 2.65 2.58", "O8 | -2.55 -0.32 -2.23 | 0.00 0.00 0.00 | 0.00 0.00 | -1.38 -1.39", "O9 | 2.88 -0.30 0.25 | 0.01 -0.05 0.02 | 0.00 0.00 | -1.40 -1.40", "O10 | 0.16 -0.12 2.83 | 0.00 -0.04 0.07 | 0.03 0.00 | -1.39 -1.39", "O11 | 0.77 2.66 3.32 | -0.03 -0.03 -0.01 | 0.00 0.00 | -1.38 -1.38", "Hf2 | -0.91 3.74 -1.06 | 0.01 -0.01 0.00 | 0.02 0.00 | 2.78 2.78", "Zr2 | 4.05 0.93 1.58 | -0.04 0.01 -0.01 | 0.01 0.00 | 2.74 2.73", "O12 | -2.53 -0.39 2.93 | 0.02 -0.01 0.01 | 0.00 0.00 | -1.38 -1.38"]}, "curves_in_HSE06": {"columns": "x | Q in u½Å | the cell's energy in eV above its own minimum, of C_O–Y_Hf(+2) | of C_O–Y_Hf(+1). Brackets mark a point that the curve leaves out, as one charge's electrons are changing their state there or before it, and a dash one that wasn't obtained.", "points": ["-1.72 | -3.91 | 2.582 | (4.993)", "-1.26 | -2.86 | 1.397 | (3.722)", "-0.82 | -1.88 | 0.601 | 2.537", "-0.40 | -0.92 | 0.142 | 1.533", "0.00 | 0.00 | 0.000 | 0.790", "0.25 | 0.57 | 0.054 | 0.446", "0.50 | 1.14 | 0.215 | 0.199", "0.75 | 1.71 | 0.481 | 0.050", "1.00 | 2.28 | 0.847 | 0.000", "1.42 | 3.23 | 1.676 | 0.140", "1.87 | 4.26 | 2.844 | 0.598", "2.33 | 5.32 | 4.302 | 1.395", "2.83 | 6.44 | (5.799) | 2.592"]}, "host_crystal": {"primitive_cell_Å": ["0.0000 5.0511 0.0000", "-0.0077 0.0000 5.0781", "5.2654 0.0000 -0.0080"], "supercell_matrix": [[-2, 1, -1], [1, -2, -1], [-1, -2, 1]], "nearest_image_Å": 12.5, "means_over_directions_in_r²SCAN": {"optical_permittivity": 4.88, "static_permittivity": 23.6, "mean_longitudinal_optical_phonon_meV": 83}, "masses_of_one_band_and_valley_in_HSE06": {"electron": {"density_of_states": 1.8, "harmonic_mean": 1.8}, "hole": {"density_of_states": 2.5, "harmonic_mean": 1.7}}}, "notes_on_the_results": {"notes_with_values_in_HSE06_unless_they_name_another_method": ["In C_O–Y_Hf(+2), C has left its site.", "C_O–Y_Hf(+2) is never the lowest charge (a negative U), by at least 0.04 eV: +3 and +1 are equal at 2.98 eV from the valence band's edge, though their lowest states and its own aren't all on one kind of site.", "This C_O–Y_Hf(+1) lies 0.16 eV above the lowest that was found at that charge, which lies on site 1 of O's 4 kinds (1 Hf and 2 Zr at a mean 2.11 Å in the crystal). The level between the two charges' lowest states, which needs a change of site, is at 2.94 eV from the valence band's edge.", "In C_O–Y_Hf(+1), C has left its site."]}, "run_times": ["HSE06 relaxation and search for lower electronic states in our DFT code, 4 runs (144 atoms): 29 to 42 s each on one H100.", "HSE06 in our DFT code: both charges' relaxations, the points of both curves, and the searches for lower electronic states (144 atoms): 236 s on one H100.", "HSE06 relaxation of the perfect supercell, and band edges in the primitive cell, in our DFT code (144 atoms): 24 s on one H200.", "HSE06 electron–phonon couplings with the band edges in our DFT code (144 atoms): 154 s on one H100.", "DD-r²SCAN in our DFT code: both charges' relaxations, the points of both curves, and the searches for lower electronic states (144 atoms): 325 s on one H100.", "DD-r²SCAN relaxation of the perfect supercell, and band edges in the primitive cell, in our DFT code (144 atoms): 24 s on one H200.", "HISS in our DFT code: both charges' relaxations, the points of both curves, and the searches for lower electronic states (144 atoms): 277 s on one H100.", "HISS relaxation of the perfect supercell, and band edges in the primitive cell, in our DFT code (144 atoms): 34 s on one H200.", "r²SCAN in our DFT code: both charges' relaxations, the points of both curves, and the searches for lower electronic states (144 atoms): 998 s on 32 vCPUs (Intel Xeon 6975P-C).", "r²SCAN relaxation of the perfect supercell, and band edges in the primitive cell, in our DFT code (144 atoms): 17 s on 32 vCPUs (AMD EPYC)."]}